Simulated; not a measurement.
{"formula": "Sr2Ni5Zn12", "space_group": "R-3m", "property": "electric field gradients and quadrupole couplings", "method": {"name": "r²SCAN", "program": "our DFT code", "known_error": "In our tests on 74 crystals, 83 quadrupole couplings of various elements lay typically 10% from the measured ones, and within 25% four times in five, though small ones can be far off."}, "notes": ["The gradients are for atoms at rest. Vzz is the tensor's principal value of largest size. A coupling is the size of eQVzz/h, for the isotope's tabulated quadrupole moment Q (Stone, IAEA, INDC(NDS)-0833, 2021). A site's number counts its element's sites in the structure's order."], "caution": "Some of these results are doubtful; see the notes after them.", "values": {"sites": {"Sr": {"Vzz_1e21_V_per_m2": 2.18, "asymmetry": 0.0, "isotope": "87Sr", "quadrupole_coupling_size_MHz": 16.1, "highest_NQR_line_MHz": 2.68}, "Ni1": {"Vzz_1e21_V_per_m2": 1.29, "asymmetry": 0.0, "isotope": "61Ni", "quadrupole_coupling_size_MHz": 5.06, "highest_NQR_line_MHz": 2.53}, "Ni2": {"Vzz_1e21_V_per_m2": -1.26, "asymmetry": 0.2, "isotope": "61Ni", "quadrupole_coupling_size_MHz": 4.92, "highest_NQR_line_MHz": 2.48}, "Zn1": {"Vzz_1e21_V_per_m2": -5.4, "asymmetry": 0.0, "Vzz_axis": "towards a neighbouring Ni", "isotope": "67Zn", "quadrupole_coupling_size_MHz": 15.9, "highest_NQR_line_MHz": 4.78}, "Zn2": {"Vzz_1e21_V_per_m2": -3.89, "asymmetry": 0.72, "Vzz_axis": "at right angles to c", "isotope": "67Zn", "quadrupole_coupling_size_MHz": 11.5, "highest_NQR_line_MHz": 3.18}}}, "structure": {"cell": {"a": 8.916, "c": 12.621}, "sites": [["Sr", "6c", 0, 0, 0.345], ["Ni", "6c", 0, 0, 0.0978], ["Ni", "9d", 0.5, 0, 0.5], ["Zn", "18f", 0.2794, 0, 0], ["Zn", "18h", 0.1525, 0.8475, 0.1815]], "relaxed_in": "r²SCAN", "starting_structure": "a calculated one from the Alexandria database"}, "ground_state": {"method": "r²SCAN", "program": "our DFT code", "energy_above_hull_meV_per_atom": 42, "magnetic_order": "none"}, "notes_on_the_results": {"notes": ["The gradient at Ni1 and Ni2 is less sure than the known error says. In our repeats of gradients over 0.3 × 10²¹ V/m² that passed our other checks, our DFT code's and VASP's sizes differed by over a quarter at 17 of 48 sites of Ni and 12 of 44 of Ir, against 4% of all others.", "At Sr, Ni1 and Ni2, a coarser mesh of k-points may change the gradient by up to a quarter, or by 0.04 × 10²¹ V/m² where it is small."]}, "run_times": {"this_property": ["Our DFT code, r²SCAN single point with electric field gradients, 2 runs (19 atoms): 21 s (400 k-points) and 37 s (686 k-points) on 16 vCPUs (AMD EPYC)."]}}